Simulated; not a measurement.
{"formula": "MgAu2Al", "space_group": "P6_3/mmc", "property": "Mössbauer parameters", "of": {"nucleus": "197Au"}, "method": {"name": "r²SCAN", "program": "dft", "known_error": "Those of linear gold(I) were 11 to 38% too small, and those of square-planar gold(III) up to 1.9 mm/s off, most of all where the measured one is near zero."}, "notes": ["Spin–orbit coupling is left out, which can move the gradients at and beside Au. In our tests it moved some heavy elements' by next to nothing, and Bi's in Bi₂Se₃ by over half.", "The line was fitted to shifts from −1.47 to +2.45 mm/s, so one outside that range may be further off."], "caution": "The crystal's structure or ground state is in some doubt; see the notes after the results.", "values": {"sites": {"Au": {"isomer_shift_mm_per_s": null, "quadrupole_splitting_mm_per_s": -0.78, "Vzz_1e21_V_per_m2": -7.39, "asymmetry": 0, "Vzz_axis": "along c (along its bonds to Au and Mg)"}}}, "structure": {"cell": {"a": 4.372, "c": 8.63}, "sites": [["Mg", "2c", "1/3", "2/3", 0.25], ["Au", "4f", "1/3", "2/3", 0.5869], ["Al", "2a", 0, 0, 0]], "relaxed_in": "r²SCAN", "starting_structure": "a guess, made by putting other elements into another crystal's structure, and relaxing or resizing it with learned potentials"}, "ground_state": {"method": "r²SCAN", "program": "dft", "energy_above_hull_meV_per_atom": 0, "magnetic_order": "none"}, "notes_on_the_results": {"notes": ["The parameters are for atoms at rest. Velocities are for the γ ray of 77.3 keV. The splitting has the sign of eQVzz, for the ground level's tabulated quadrupole moment Q of +547 mb (Stone, IAEA, INDC(NDS)-0833, 2021).", "At Au the isomer shift comes out as +3.17 mm/s.", "At Au, a coarser mesh of k-points changes the quadrupole splitting by 0.06 mm/s.", "By Löwdin's projections in the DFT code, Au's d orbitals hold 9.69 electrons, and dxy + dx²−y² − (dxz + dyz)/2 − dz² is −0.05, with z along the axis of Vzz. These counts move charge from anions to cations, so they compare only between sites with like neighbours, and to about 0.03 electron. A positive imbalance makes Vzz more positive, but uneven p orbitals, which aren't counted, often outweigh it.", "The isomer shift is against a source in Pt, from the density at the nucleus by a straight line that is fitted to the measured shifts of 12 sites. It misses those by nearly a fifth of their range, so the shift isn't given as a value.", "The remaining notes are on the crystal's structure and ground state.", "Learned potentials relaxed some other structures of this formula and put them higher, and DFT didn't calculate them, so one may still be lower."]}, "run_times": {"this_property": ["r²SCAN single point with electric field gradients (8 atoms, 3,610 k-points): 89 s on 4 vCPUs (Intel Xeon).", "r²SCAN single point with electric field gradients on a coarser k-mesh as a check (8 atoms, 1,800 k-points): 22 s on 4 vCPUs (Intel Xeon).", "r²SCAN single point (8 atoms, 726 k-points): 14 s on 4 vCPUs (AMD EPYC).", "Together these used 8.3 vCPU-minutes."]}}